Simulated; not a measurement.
{"formula": "OsSbSe", "space_group": "P2_1/c", "property": "Seebeck coefficient against doping and temperature", "of": {"carriers": "electrons"}, "method": {"name": "Boltzmann equation at a constant relaxation time, on HSE06's bands with spin–orbit coupling, as our own script fitted them to its levels and r²SCAN's", "program": "The DFT code and BoltzTraP2 26.3.1", "known_error": "In our only tests with gaps over 1 eV in r²SCAN, on three oxides and TiCoSb, whose gaps reach 2.2 eV, it fell short of all 14 measured coefficients, typically by a third."}, "notes": ["BoltzTraP2 interpolated the bands from 358 k-points that symmetry leaves distinct, and misses further points near the edges by about 1 meV.", "Each mass is that of one parabolic band with as many electrons and the same conductivity or Seebeck coefficient.", "The values without an axis are for grains of all orientations side by side. In so low a symmetry the axes are the conductivity's principal ones, which are found anew at each doping and temperature.", "While one sign of carrier conducts, the coefficient depends on how the relaxation time changes with energy, and not on its length. The second set of values has scattering in proportion to the density of states, which in doped crystals missed measurements by more, nearly always falling short, and sometimes had the wrong sign.", "Doping only moves the Fermi level in the static crystal's bands, which is crude at 10²¹ per cm³. Phonon drag and polarons are left out, and whether the crystal can be so doped or so heated isn't calculated.", "The remaining notes are on the crystal's structure and ground state.", "The gap in r²SCAN is typically 20 to 30% too narrow, by our tests.", "With spin–orbit coupling a gap in r²SCAN is usually too narrow, so it needn't be nearer the real one than the gap without."], "caution": "Some of these results are doubtful; see the notes after them.", "structure": {"cell": {"a": 6.414, "b": 6.338, "c": 6.454, "beta": 112.8}, "sites": [["Os", "4e", 0.2131, 0.0053, 0.2001], ["Sb", "4e", 0.3553, 0.635, 0.121], ["Se", "4e", 0.1502, 0.1331, 0.8175]], "relaxed_in": "r²SCAN", "starting_structure": "a calculated one from the Materials Project"}, "values": {"net_doping_per_cm3": [1e+18, 1e+19, 1e+20, 1e+21], "seebeck_coefficient_microvolt_per_K": {"300 K": [-682, -485, -301, -149], "600 K": [-787, -589, -392, -199], "900 K": [-819, -622, -424, -226]}, "seebeck_coefficient_with_scattering_by_density_of_states_microvolt_per_K": {"300 K": [-546, -350, -170, -78], "600 K": [-702, -504, -311, -155], "900 K": [-778, -583, -387, -208]}, "seebeck_coefficient_by_axis_microvolt_per_K": {"best conducting": {"300 K": [-642, -446, -265, -144], "600 K": [-785, -587, -390, -202], "900 K": [-824, -628, -430, -233]}, "second": {"300 K": [-684, -487, -294, -182], "600 K": [-815, -617, -418, -212], "900 K": [-827, -631, -432, -229]}, "third": {"300 K": [-774, -576, -386, -116], "600 K": [-756, -558, -360, -171], "900 K": [-796, -599, -402, -208]}}, "conductivity_over_relaxation_time_1e18_per_ohm_m_s": {"300 K": [0.013, 0.13, 1.3, 13], "600 K": [0.012, 0.12, 1.2, 11], "900 K": [0.01, 0.1, 1.0, 9.8]}, "conductivity_over_relaxation_time_by_axis_1e18_per_ohm_m_s": {"best conducting": {"300 K": [0.02, 0.2, 1.9, 16], "600 K": [0.015, 0.15, 1.5, 14], "900 K": [0.013, 0.13, 1.3, 12]}, "second": {"300 K": [0.012, 0.12, 1.2, 13], "600 K": [0.011, 0.11, 1.2, 12], "900 K": [0.011, 0.11, 1.1, 11]}, "third": {"300 K": [0.0082, 0.083, 0.88, 9.9], "600 K": [0.0092, 0.092, 0.9, 7.7], "900 K": [0.0071, 0.071, 0.7, 6.3]}}, "undoped_seebeck_coefficient_microvolt_per_K": {"900 K": 144}, "undoped_seebeck_coefficient_with_scattering_by_density_of_states_microvolt_per_K": {"900 K": 405}, "undoped_seebeck_coefficient_by_axis_microvolt_per_K": {"best conducting": {"900 K": 287}, "second": {"900 K": 35}, "third": {"900 K": 58}}, "undoped_conductivity_over_relaxation_time_1e18_per_ohm_m_s": {"900 K": 0.00062}, "undoped_conductivity_over_relaxation_time_by_axis_1e18_per_ohm_m_s": {"best conducting": {"900 K": 0.00077}, "second": {"900 K": 0.0007}, "third": {"900 K": 0.00039}}, "undoped_carriers_of_each_sign_per_cm3": {"900 K": 2.6e+16}, "fermi_level_above_the_conduction_band_bottom_eV": {"300 K": [-0.12, -0.06, 0.0, 0.08], "600 K": [-0.33, -0.21, -0.09, 0.05], "900 K": [-0.55, -0.37, -0.19, 0.0]}, "conductivity_mass_in_electron_masses": {"300 K": [2.1, 2.1, 2.1, 2.2], "600 K": [2.4, 2.4, 2.4, 2.5], "900 K": [2.7, 2.7, 2.8, 2.9]}, "seebeck_mass_in_electron_masses": {"300 K": [4.3, 4.3, 4.8, 6.1], "600 K": [4.9, 4.9, 4.9, 4.7], "900 K": [4.2, 4.2, 4.2, 4.0]}, "highest_power_factor_over_relaxation_time_1e10_W_per_m_K2_s": {"300 K": 29, "600 K": 44, "900 K": 50}, "doping_at_that_power_factor_per_cm3": {"300 K": 1e+21, "600 K": 1e+21, "900 K": 1e+21}, "seebeck_coefficient_at_that_power_factor_microvolt_per_K": {"300 K": -149, "600 K": -199, "900 K": -226}, "gap_of_these_bands_eV": 1.63}, "ground_state": {"method": "r²SCAN", "program": "dft", "energy_above_hull_meV_per_atom": 0, "magnetic_order": "none"}, "notes_on_the_results": {"notes": ["The bands are r²SCAN's, corrected by a fit to HSE06's own levels at 39 k-points. Near the edges the fit misses a point that is left out of it by about 7 meV, on average.", "The bands have a gap of 1.63 eV, against a gap of 1.12 eV in r²SCAN with spin–orbit coupling.", "Within 0.3 eV of their bottom, the conduction bands have minima at Γ (one valley), at a point near k = (0.62, 0.5, −0.33) (2 valleys, 0.08 eV higher), at a point near k = (0.3, 0.33, 0.17) (4 valleys, 0.08 eV higher), at a point near k = (0.6, 0.5, −0.37) (2 valleys, 0.11 eV higher) and further off at other points. Here k is in the reciprocal axes of the conventional cell. Valleys with a barrier of under 15 meV between them count as one.", "The undoped values hang on the gap, and the coefficient above all on the assumption that electrons and holes have the same relaxation time. At 900 K they hold only for a perfect crystal, since a real one's defects can outnumber so few carriers. At 900 K the coefficient can be tens of μV/K off, since the sums count no state over 18 kT from the Fermi level. At 300 and 600 K the gap is too wide for the sums to give them.", "The highest power factor is sought among the dopings of 10¹⁷ to 10²¹ per cm³ that give the coefficient the carriers' own sign, and leave the Fermi level within 0.5 eV of the gap. At 300, 600 and 900 K it is still rising at one of those limits."]}, "run_times": {"this_property": ["r²SCAN+SOC single point with band energies, 9 runs (12 atoms, 40 k-points): from 20 s (bands at 9 k-points) to 53 s (bands at 74 k-points) on 16 vCPUs (Intel Xeon), summing to 6.0 min.", "Gaussian-process model of a hybrid's correction to the bands, 3 runs: 1 to 2 s each on 4 vCPUs (AMD EPYC), summing to 5 s.", "HSE06+SOC single point with band energies, 4 runs (12 atoms, 20 k-points, light settings): from 1.9 min (bands at 9 k-points) to 2.4 min (bands at 6 k-points) on 32 vCPUs (Intel Xeon), summing to 8.2 min.", "BoltzTraP2, band interpolation and Boltzmann transport (12 atoms, 12 bands, 358 irreducible k-points): 8 s on 4 vCPUs (AMD EPYC).", "BoltzTraP2, band interpolation and search for valleys (12 atoms, 12 bands, 358 irreducible k-points): 5 s on 4 vCPUs (AMD EPYC).", "Together these used 6.0 vCPU-hours."]}}